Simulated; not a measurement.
{"formula": "Al2AsP", "space_group": "I-42d", "property": "lattice thermal conductivity", "of": {"temperature_K": 300}, "method": {"name": "the phonons' Boltzmann equation with three-phonon, four-phonon and isotope scattering, and wave-like tunnelling between branches, on forces from r²SCAN", "program": "The DFT code, phono3py 4.13 and FourPhonon 1.3, with our own scripts for the force constants", "known_error": "In our test of r²SCAN near 300 K on 44 crystals that are bonded in three dimensions, it lay typically 13% above single crystals' measured values and 50% above polycrystals', and one in ten was off by a factor of 2."}, "notes": ["As and P are ordered here on sites with like surroundings, over which a real sample may mix them at random. The conductivity is the ordered model's. Scattering by disorder is left out, so the disordered alloy's may be several times lower, above all where it mixes unlike masses.", "The conductivity is a mean over directions, for the perfect lattice as it is at 0 K, whether or not that survives to this temperature.", "The force constants were fitted to the forces in 140 randomly displaced supercells, with Born charges found by perturbation theory with r²SCAN.", "The strongest bonds set the cubic forces' share, which says little of a loosely held atom.", "The carriers' medians are weighted by the heat that each mode carries, and that of the free path needn't be the product of the other two. These medians follow whichever modes still carry the heat, so more scattering can raise them.", "Branches are counted from the lowest at each wavevector.", "The phonons' mesh has 1,210 wavevectors, and a listed mode's share of the heat is that of all its equivalent wavevectors together. The modes nearest Γ also stand for the longer waves that the mesh misses, so their shares, and those of the lowest frequencies, depend on the mesh.", "The grains' walls are taken to scatter every phonon. The values by axis within one grain have the bulk crystal's tunnelling.", "Wavevectors q are in the reciprocal axes of the conventional cell.", "The remaining notes are on the crystal's structure and ground state.", "The gap in r²SCAN is typically 20 to 30% too narrow, by our tests."], "structure": {"cell": {"a": 5.578, "c": 11.148}, "sites": [["Al", "8d", 0.2611, 0.25, 0.125], ["As", "4a", 0, 0, 0], ["P", "4b", 0, 0, 0.5]], "relaxed_in": "r²SCAN", "starting_structure": "a calculated one from the Alexandria database"}, "values": {"conductivity_W_per_m_K": 46, "conductivity_by_axis_W_per_m_K": {"a": 46, "b": 46, "c": 45}, "isotopically_pure_conductivity_W_per_m_K": 46, "conductivity_in_100_nm_grains_W_per_m_K": 14, "conductivity_by_axis_within_one_100_nm_grain_W_per_m_K": {"a": 14, "b": 14, "c": 13}, "frequency_below_which_heat_is_carried_in_100_nm_grains_cm-1": {"50%": 103, "90%": 199}, "percent_of_heat_by_the_lowest_three_branches_in_100_nm_grains": 55, "lattice_thermal_diffusivity_mm2_per_s": 28, "isochoric_heat_capacity_MJ_per_m3_K": 1.63, "heat_carriers": {"median_free_path_nm": 440, "median_speed_km_per_s": 3.6, "median_lifetime_ps": 110, "percent_of_heat_capacity_that_carries_half_the_heat": 1.0}, "frequency_below_which_heat_is_carried_cm-1": {"50%": 64, "90%": 145}, "percent_of_heat_by_frequency_cm-1": {"0 to 40": 23, "40 to 60": 23, "60 to 80": 18, "80 to 100": 14, "100 to 120": 6, "120 to 140": 5, "140 to 160": 3, "160 to 180": 3, "180 to 200": 2, "over 200": 3}, "percent_of_heat_by_branch": {"1": 33, "2": 28, "3": 21, "4": 2, "5": 3, "6": 3, "7 to 24": 10}, "modes_that_carry_the_most_heat": [{"branch": 3, "at": "q = (1/11, 0, 0)", "equivalent_wavevectors": 4, "frequency_cm-1": 35, "speed_km_per_s": 6.3, "lifetime_ps": 380, "percent_of_heat": 4.7}, {"branch": 3, "at": "q = (1/11, 0, 1/5)", "equivalent_wavevectors": 8, "frequency_cm-1": 56, "speed_km_per_s": 6.6, "lifetime_ps": 150, "percent_of_heat": 3.6}, {"branch": 1, "at": "q = (1/11, 0, 1/5)", "equivalent_wavevectors": 8, "frequency_cm-1": 26, "speed_km_per_s": 3.2, "lifetime_ps": 430, "percent_of_heat": 2.4}, {"branch": 1, "at": "q = (1/11, 0, 0)", "equivalent_wavevectors": 4, "frequency_cm-1": 23, "speed_km_per_s": 4.3, "lifetime_ps": 410, "percent_of_heat": 2.3}, {"branch": 2, "at": "q = (1/11, 0, 0)", "equivalent_wavevectors": 4, "frequency_cm-1": 24, "speed_km_per_s": 4.3, "lifetime_ps": 380, "percent_of_heat": 2.2}, {"branch": 2, "at": "q = (1/11, 0, 1/5)", "equivalent_wavevectors": 8, "frequency_cm-1": 37, "speed_km_per_s": 4.4, "lifetime_ps": 180, "percent_of_heat": 2.0}, {"branch": 1, "at": "q = (2/11, 1/11, 1/5)", "equivalent_wavevectors": 16, "frequency_cm-1": 47, "speed_km_per_s": 3.6, "lifetime_ps": 180, "percent_of_heat": 1.9}, {"branch": 3, "at": "q = (1/11, 1/11, 0)", "equivalent_wavevectors": 4, "frequency_cm-1": 53, "speed_km_per_s": 6.7, "lifetime_ps": 160, "percent_of_heat": 1.9}], "heat_capacity_weighted_anharmonic_linewidth_percent_of_frequency": 0.36, "cubic_forces_at_classical_thermal_displacements_percent_of_harmonic": 16, "four_phonon_percent_of_heat_carrying_phonons_scattering": 6, "tunnelling_percent_of_conductivity": 0}, "ground_state": {"method": "r²SCAN", "program": "dft", "energy_above_hull_meV_per_atom": 3, "magnetic_order": "none"}, "notes_on_the_results": {"notes": ["The conductivity would be 7% higher without four-phonon scattering, and unchanged in the relaxation-time approximation.", "Our own correction for the longest sound waves, which phono3py's mesh samples poorly, gives 12% of the conductivity.", "By the fitted force constants, the lowest optical mode at Γ is 121 cm⁻¹, moving the atoms mostly perpendicular to c, with 62% of its kinetic energy on As and 31% on Al; and the lowest mode of the waves that double the cell, at q = (1/2, 1/2, 0), is 89 cm⁻¹, with 65% of its kinetic energy on As and 28% on Al.", "A separate calculation of its harmonic spectrum, by frozen waves, found no imaginary mode at its own wavevectors."]}, "run_times": {"this_property": ["Drawing of randomly displaced supercells: 1 s on 4 vCPUs (AMD EPYC).", "r²SCAN single point, 54 runs: from 8 s (40 atoms, 2×2×2 k-mesh) to 20 s (40 atoms, 12 k-points) on 16 vCPUs, summing to 10 min.", "r²SCAN single point, 90 runs: from 10 s (24 atoms, 12 k-points) to 26 s (32 atoms, 12 k-points) on 4 vCPUs (AMD EPYC), summing to 27 min.", "r²SCAN DFPT permittivity and Born charges with their ground state (8 atoms, 5×5×5 k-mesh, 7×7×7 k-mesh for the density and further k-points of its own for the field's response): 25 s on 16 vCPUs (AMD EPYC).", "phono3py and FourPhonon, phonon Boltzmann transport with three-phonon scattering and randomly sampled four-phonon processes, after a fit of force constants to given forces (8 atoms, 1,210 three-phonon q-points): 2.5 min on 16 vCPUs (AMD EPYC).", "Together these used 5.4 vCPU-hours."]}}